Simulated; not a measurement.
{"formula": "SrTiGeO5", "space_group": "P2_1/c", "property": "lattice thermal conductivity", "of": {"temperature_K": 300}, "method": {"name": "the phonons' Boltzmann equation with three-phonon, four-phonon and isotope scattering, and wave-like tunnelling between branches, on forces from r²SCAN", "program": "The DFT code, phono3py 4.13 and FourPhonon 1.3, with our own scripts for the force constants", "known_error": "In our test of r²SCAN near 300 K on 44 crystals that are bonded in three dimensions, it lay typically 13% above single crystals' measured values and 50% above polycrystals', and one in ten was off by a factor of 2."}, "notes": ["The crystal is taken as perfectly ordered, and any mixing of its elements on one kind of site, as in a solid solution, would usually lower the conductivity, and greatly if their masses differ widely.", "The conductivity is a mean over directions, for the perfect lattice as it is at 0 K, whether or not that survives to this temperature.", "The force constants were fitted to the forces in 70 randomly displaced supercells, with Born charges found by perturbation theory with r²SCAN.", "The strongest bonds set the cubic forces' share, which says little of a loosely held atom.", "The carriers' medians are weighted by the heat that each mode carries, and that of the free path needn't be the product of the other two. These medians follow whichever modes still carry the heat, so more scattering can raise them.", "Branches are counted from the lowest at each wavevector.", "The phonons' mesh has 175 wavevectors, and a listed mode's share of the heat is that of all its equivalent wavevectors together. The modes nearest Γ also stand for the longer waves that the mesh misses, so their shares, and those of the lowest frequencies, depend on the mesh.", "Tunnelling between branches is in the conductivity, and is left out of the shares of the heat and of the medians.", "Wavevectors q are in the reciprocal axes of the conventional cell.", "The remaining notes are on the crystal's structure and ground state.", "In a wide-gap oxide of Ti, V, Nb, Ta, Mo or W, the gap in r²SCAN is typically 0 to 15% below the measured edge of absorption, by our tests."], "values": {"conductivity_W_per_m_K": 4.0, "conductivity_by_axis_W_per_m_K": {"a": 4.4, "b": 3.7, "c": 3.3}, "principal_conductivities_W_per_m_K": [3.2, 3.7, 5.0], "isotopically_pure_conductivity_W_per_m_K": 4.0, "conductivity_in_100_nm_grains_W_per_m_K": 3.2, "conductivity_by_axis_within_one_100_nm_grain_W_per_m_K": {"a": 3.4, "b": 2.9, "c": 2.9}, "frequency_below_which_heat_is_carried_in_100_nm_grains_cm-1": {"50%": 92, "90%": 349}, "percent_of_heat_by_the_lowest_three_branches_in_100_nm_grains": 38, "lattice_thermal_diffusivity_mm2_per_s": 1.6, "isochoric_heat_capacity_MJ_per_m3_K": 2.44, "heat_carriers": {"median_free_path_nm": 16, "median_speed_km_per_s": 2.9, "median_lifetime_ps": 4.6, "percent_of_heat_capacity_that_carries_half_the_heat": 0.99}, "frequency_below_which_heat_is_carried_cm-1": {"50%": 68, "90%": 289}, "percent_of_heat_by_frequency_cm-1": {"0 to 50": 30, "50 to 100": 33, "100 to 150": 15, "150 to 200": 6, "200 to 250": 3, "250 to 300": 2, "300 to 350": 2, "350 to 400": 1, "400 to 450": 1, "450 to 500": 0, "over 500": 5}, "percent_of_heat_by_branch": {"1": 17, "2": 21, "3": 8, "4": 7, "5": 3, "6": 6, "7 to 96": 37}, "modes_that_carry_the_most_heat": [{"branch": 4, "at": "q = (0, 1/5, 0)", "equivalent_wavevectors": 2, "frequency_cm-1": 56, "speed_km_per_s": 7.2, "lifetime_ps": 19, "percent_of_heat": 5.7}, {"branch": 1, "at": "q = (1/7, 0, 0)", "equivalent_wavevectors": 2, "frequency_cm-1": 23, "speed_km_per_s": 2.9, "lifetime_ps": 87, "percent_of_heat": 4.2}, {"branch": 2, "at": "q = (1/7, 0, 0)", "equivalent_wavevectors": 2, "frequency_cm-1": 29, "speed_km_per_s": 3.6, "lifetime_ps": 42, "percent_of_heat": 3.2}, {"branch": 2, "at": "q = (1/7, 0, −1/5)", "equivalent_wavevectors": 2, "frequency_cm-1": 35, "speed_km_per_s": 4.8, "lifetime_ps": 19, "percent_of_heat": 3.2}, {"branch": 2, "at": "q = (0, 1/5, 0)", "equivalent_wavevectors": 2, "frequency_cm-1": 28, "speed_km_per_s": 3.6, "lifetime_ps": 41, "percent_of_heat": 3.0}, {"branch": 2, "at": "q = (0, 0, 1/5)", "equivalent_wavevectors": 2, "frequency_cm-1": 39, "speed_km_per_s": 4.5, "lifetime_ps": 14, "percent_of_heat": 2.0}, {"branch": 2, "at": "q = (1/7, 1/5, 0)", "equivalent_wavevectors": 4, "frequency_cm-1": 47, "speed_km_per_s": 4.0, "lifetime_ps": 12, "percent_of_heat": 1.9}, {"branch": 1, "at": "q = (1/7, 1/5, 0)", "equivalent_wavevectors": 4, "frequency_cm-1": 26, "speed_km_per_s": 2.6, "lifetime_ps": 26, "percent_of_heat": 1.9}], "heat_capacity_weighted_anharmonic_linewidth_percent_of_frequency": 2.6, "cubic_forces_at_classical_thermal_displacements_percent_of_harmonic": 15, "four_phonon_percent_of_heat_carrying_phonons_scattering": 7, "tunnelling_percent_of_conductivity": 17}, "structure": {"cell": {"a": 6.801, "b": 9.08, "c": 7.228, "beta": 113.48}, "sites": [["Sr", "4e", 0.2529, 0.0792, 0.2453], ["Ti", "4e", 0.2491, 0.7476, 0.988], ["Ge", "4e", 0.2489, 0.0635, 0.7482], ["O", "4e", 0.0546, 0.1842, 0.5843], ["O", "4e", 0.1499, 0.5457, 0.393], ["O", "4e", 0.2516, 0.6911, 0.7504], ["O", "4e", 0.3461, 0.5439, 0.1008], ["O", "4e", 0.4438, 0.1819, 0.9162]], "relaxed_in": "r²SCAN", "starting_structure": "a calculated one from the Materials Project"}, "ground_state": {"method": "r²SCAN", "program": "dft", "energy_above_hull_meV_per_atom": 0, "magnetic_order": "none"}, "notes_on_the_results": {"notes": ["The direction of the lowest principal value lies 11° from c.", "The conductivity would be 7% higher without four-phonon scattering, and 1% lower in the relaxation-time approximation.", "Our own correction for the longest sound waves, which phono3py's mesh samples poorly, gives 13% of the conductivity.", "The grains' walls are taken to scatter every phonon. The conductivity in grains includes 0.69 W/(m K) of tunnelling, which was calculated again with the walls' scattering added to the modes' widths. The values by axis within one grain include tunnelling.", "Tunnelling isn't calculated again for the mean values without four-phonon scattering and with one isotope of each element, but is held at 0.69 W/(m K).", "By the fitted force constants, the lowest optical mode at Γ is 54 cm⁻¹, with 73% of its kinetic energy on Sr, 15% on O and 11% on Ti; and the lowest mode of the waves that double the cell, at q = (0, 1/2, 0), is 34 cm⁻¹, moving the atoms mostly along c, with 53% of its kinetic energy on Sr, 20% on O, 14% on Ge and 12% on Ti. Under 40 cm⁻¹ the fit can be off by tens of cm⁻¹, and can hide a weak instability. A mode can be low because its atoms are heavy, so these shares needn't show which atom is held most loosely.", "A separate calculation of its harmonic spectrum, by frozen waves, found no imaginary mode at its own wavevectors."]}, "run_times": {"this_property": ["Drawing of randomly displaced supercells: 5 s on 4 vCPUs (AMD EPYC).", "r²SCAN single point, 72 runs: from 10 s (128 atoms, 2 k-points) to 93 s (160 atoms, 6 k-points) on 16 vCPUs, summing to 33 min.", "r²SCAN single point, 2 runs (96 atoms, 2 k-points): 36 to 40 s each on 4 vCPUs (AMD EPYC).", "r²SCAN DFPT permittivity and Born charges with their ground state (32 atoms, 24 k-points, further k-points of its own for the field's response): 62 s on 16 vCPUs (AMD EPYC).", "phono3py and FourPhonon, phonon Boltzmann transport with three-phonon scattering and randomly sampled four-phonon processes, after a fit of force constants to given forces (32 atoms, 175 three-phonon q-points): 12 min on 16 vCPUs (AMD EPYC).", "Together these used 12 vCPU-hours."]}}